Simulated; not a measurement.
{"formula": "NH4H2PO2", "space_group": "Cmme", "property": "band gap", "method": {"name": "HSE06, without phonons or spin–orbit coupling, but for the values that name the coupling", "program": "dft", "known_error": "In our tests on crystals of molecules or rare-gas atoms, HSE06's gap was 2 to 4.6 eV narrower than our G₀W₀'s and 3.8 narrower than one measured band gap, though 0.3 above one edge of absorption."}, "notes": ["HSE06's band edges were sought on its k-mesh, at points where the ground state's bands lie at or near their edges, and where its own levels pointed to a narrower gap. So a place that symmetry doesn't fix is usually taken from those bands, and is only rough.", "Coordinates of k are in the reciprocal axes of the conventional cell."], "structure": {"cell": {"a": 7.32, "b": 11.461, "c": 3.851}, "sites": [["N", "4a", 0.25, 0, 0], ["H", "8n", 0.1514, 0.25, 0.1995], ["H", "16o", 0.1676, 0.0522, 0.8453], ["P", "4g", 0, 0.25, 0.4266], ["O", "8m", 0, 0.1361, 0.6242]], "relaxed_in": "r²SCAN+rVV10", "starting_structure": "a measured one from the Crystallography Open Database"}, "values": {"band_gap_eV": 6.64, "gap_type": "indirect", "valence_top_at": "near k = (0, 0, 0.17)", "conduction_bottom_at": "Γ", "least_direct_gap_eV": 6.7, "least_direct_gap_at": "near k = (0, 0, 0.11)", "band_gap_with_spin_orbit_eV": 6.64}, "ground_state": {"method": "r²SCAN+rVV10", "program": "dft", "energy_above_hull_meV_per_atom": 21, "band_gap_eV": 5.58, "magnetic_order": "none"}, "notes_on_the_results": {"notes": ["At their nearest, the two edges' k-points lie 0.28 Å⁻¹ apart.", "Spin–orbit coupling doesn't change the gap in r²SCAN on this structure, and so is taken not to change HSE06's.", "The remaining notes are on the crystal's structure and ground state.", "Its volume ends 5% smaller than in the measured structure from which it began. The calculation leaves out thermal and zero-point expansion."]}, "run_times": {"this_property": ["HSE06 single point with band energies (20 atoms, 45 k-points, bands at 6 k-points): 11 s on 16 vCPUs (AMD EPYC).", "r²SCAN single point, 2 runs (20 atoms): 6 s (60 k-points) and 12 s (250 k-points) on 4 vCPUs (AMD EPYC).", "r²SCAN single point with band energies (20 atoms, 60 k-points, bands at 82 k-points): 5 s on 16 vCPUs (AMD EPYC).", "r²SCAN single point with band energies, 2 runs (20 atoms, 60 k-points): 7 s (bands at 8 k-points) and 8 s (bands at 20 k-points) on 4 vCPUs (AMD EPYC).", "r²SCAN+SOC single point with band energies (20 atoms, 60 k-points, with a search for the band edges over many further k-points): 8 s on 16 vCPUs (AMD EPYC).", "Together these used 8.6 vCPU-minutes.", "Of these, the runs added for a study of the band edges with spin–orbit coupling (methods run: r²SCAN, r²SCAN+SOC) used 5.7 vCPU-minutes.", "A calculation may also rest on runs that weren't added for it."]}}